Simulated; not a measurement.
{"formula": "La5Ga2Ge", "space_group": "I4/mcm", "property": "electric field gradients and quadrupole couplings", "method": {"name": "r²SCAN", "program": "dft", "known_error": "These runs use the DFT code's usual PAW data, as the ground state did."}, "notes": ["The gradients are for atoms at rest. Vzz is the tensor's principal value of largest size. A coupling is the size of eQVzz/h, for the isotope's tabulated quadrupole moment Q (Stone, IAEA, INDC(NDS)-0833, 2021). A site's number counts its element's sites in the structure's order.", "The gradients are those of the magnetic state, whose order, uneven filling of the orbitals or slight distortion can give a site a gradient or an asymmetry that the structure's symmetry forbids. Where it makes a site's atoms differ, the largest is given. An NQR line leaves out the hyperfine field of that order, which would split it.", "The remaining notes are on the crystal's structure and ground state.", "r²SCAN can give a metal moments that are too large, or that the real one lacks, and can choose the wrong order."], "caution": "Some of these results are doubtful; see the notes after them.", "values": {"sites": {"La1": {"Vzz_1e21_V_per_m2": 6.39, "asymmetry": 0.0, "isotope": "139La", "quadrupole_coupling_size_MHz": 31.9, "highest_NQR_line_MHz": 6.83}, "La2": {"Vzz_1e21_V_per_m2": 11.5, "asymmetry": 0.06, "isotope": "139La", "quadrupole_coupling_size_MHz": 57.5, "highest_NQR_line_MHz": 12.3}, "Ga": {"Vzz_1e21_V_per_m2": 3.67, "asymmetry": 0.93, "Vzz_axis": "at right angles to c (towards a neighbouring Ga)", "isotope": "69Ga", "quadrupole_coupling_size_MHz": 15.2, "highest_NQR_line_MHz": 8.62}, "Ge": {"Vzz_1e21_V_per_m2": -3.18, "asymmetry": 0.0, "isotope": "73Ge", "quadrupole_coupling_size_MHz": 15.1, "highest_NQR_line_MHz": 2.52}}}, "structure": {"cell": {"a": 8.331, "c": 13.587}, "sites": [["La", "4c", 0, 0, 0], ["La", "16l", 0.1731, 0.6731, 0.1499], ["Ga", "8h", 0.3808, 0.8808, 0], ["Ge", "4a", 0, 0, 0.25]], "relaxed_in": "r²SCAN", "starting_structure": "a calculated one from the Alexandria database"}, "ground_state": {"method": "r²SCAN", "program": "dft", "energy_above_hull_meV_per_atom": 19, "magnetic_order": "ferromagnetic"}, "notes_on_the_results": {"notes": ["By Löwdin's projections in the DFT code, Ga's p orbital along the axis of Vzz holds 0.70 electrons, and the two across it 0.85 each on average. These counts move charge from anions to cations, so they compare only between sites with like neighbours, and to about 0.03 electron. In our tests an imbalance of under 0.2 electron followed the gradient poorly.", "At La1, La2 and Ge, a coarser mesh of k-points may change the gradient by up to a quarter, or by 0.04 × 10²¹ V/m² where it is small.", "Where the asymmetry is near 1, Vzz's sign and axis say little."]}, "run_times": {"this_property": ["r²SCAN single point with electric field gradients (16 atoms, 432 k-points, spin-polarised): 2.8 min on 16 vCPUs (Intel Xeon).", "r²SCAN single point with electric field gradients on a coarser k-mesh as a check (16 atoms, 200 k-points, spin-polarised): 6.4 min on 4 vCPUs (Intel Xeon).", "r²SCAN single point, 2 runs (16 atoms, 200 k-points, spin-polarised): 68 to 72 s each on 16 vCPUs (AMD EPYC).", "Together these used 1.8 vCPU-hours."]}}